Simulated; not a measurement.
{"formula": "Sr6Ta2O11", "space_group": "P1", "property": "relaxed structure and formation energy", "method": {"name": "r²SCAN", "program": "dft", "known_error": "On oxides and halides in our tests, it missed measured formation enthalpies by 0.07 eV per atom and volumes by 1% on average. Its competing phases and elements may have used any of our builds. Put on one zero, their energies agreed within 0.13 meV per atom in nine of ten, but about one magnetic run in fifty ended in another state."}, "notes": ["A learned potential took the relaxation's first steps, and DFT finished it. No distortion of lower symmetry was looked for, except any that an order of spins or orbitals brings, so the crystal may be unstable against one.", "The values with spin–orbit coupling rest on a further run, with no atom moved. All the others leave it out.", "The hull is built from a list of measured and predicted phases of these elements, in the same method. Most of those were relaxed by a learned potential and then loosely by DFT, which in a few left the potential's cell as it was.", "In our tests the cohesive energies of 22 transition metals missed by 0.4 eV per atom on average, and a compound carries its elements' errors in proportion.", "A label such as Sr1 counts that element's sites, in the structure's order.", "The formation energy is relative to fcc Sr (ferromagnetic in r²SCAN, unlike the real metal; the moments lower that metal by about 8 meV per Sr atom), bcc Ta and O₂ molecules.", "In a wide-gap oxide of Ti, V, Nb, Ta, Mo or W, the gap in r²SCAN is typically 0 to 15% below the measured edge of absorption, by our tests."], "values": {"formation_energy_eV_per_atom": -3.219, "energy_above_hull_meV_per_atom": 0, "cohesive_energy_eV_per_atom": 6.27, "band_gap_eV": 4.28, "gap_is_direct": false, "least_direct_gap_eV": 4.33, "density_g_per_cm3": 6.02, "volume_Å3_per_atom": 15.43, "magnetic_order": "none", "formation_energy_with_spin_orbit_eV_per_atom": -3.218, "band_gap_with_spin_orbit_eV": 4.28, "least_direct_gap_with_spin_orbit_eV": 4.33, "dimensions_of_bonding": 3, "is_polar": true, "nearest_neighbours_Å": {"Ta–O": 1.88, "Sr–O": 2.39}, "neighbours": {"Sr1, Sr4, Sr7 and Sr10": "6 O at 2.39 to 2.64 Å", "Sr2, Sr3, Sr8 and Sr9": "7 O at 2.54 to 2.93 Å [more O from 3.35 Å]", "Sr5, Sr6, Sr11 and Sr12": "7 O at 2.48 to 2.78 Å", "Ta1 and Ta3": "5 O at 1.88 to 1.99 Å [TaO₅ trigonal bipyramid]", "Ta2 and Ta4": "6 O at 1.98 to 2.03 Å [TaO₆ octahedron]", "O1, O2, O3, O4, O5, O9, O10, O14, O15, O16, O17, O18, O19 and O22": "1 Ta at 1.97 to 2.03 Å and 4 Sr at 2.39 to 2.93 Å", "O6, O7, O8, O11, O12, O13, O20 and O21": "1 Ta at 1.88 to 1.99 Å and 3 Sr at 2.45 to 2.69 Å"}, "shortest_distances_of_other_pairs_Å": {"Sr–Ta": 3.25, "Sr–Sr": 3.34}, "lowest_mixture_of_other_formulas": [{"formula": "Sr4Ta2O9", "space_group": "P2_1/c", "share_of_atoms": 0.789, "formation_energy_eV_per_atom": -3.276, "structure_is_from": "Alexandria"}, {"formula": "SrO", "space_group": "Fm-3m", "share_of_atoms": 0.21, "formation_energy_eV_per_atom": -2.976, "structure_is_from": "the Materials Project"}], "energy_above_that_mixture_meV_per_atom": -6}, "measured": ["Measured on Sr6Ta2O11 (phase not stated): density 5.93 g/cm³ (pycnometry).", "Measured on Sr6Ta2O11 (phase not stated): density 6.088 g/cm³ (X-ray density)."], "structure": {"cell": {"a": 5.954, "b": 5.966, "c": 19.298, "alpha": 81.73, "beta": 82.44, "gamma": 60.07}, "sites": [["Sr", "1a", 0, 0, 0], ["Sr", "1a", 0.0256, 0.0806, 0.8167], ["Sr", "1a", 0.1771, 0.2619, 0.4031], ["Sr", "1a", 0.227, 0.3584, 0.2198], ["Sr", "1a", 0.3083, 0.3153, 0.031], ["Sr", "1a", 0.3883, 0.4431, 0.6894], ["Sr", "1a", 0.4731, 0.588, 0.5004], ["Sr", "1a", 0.5251, 0.634, 0.318], ["Sr", "1a", 0.6629, 0.7177, 0.9021], ["Sr", "1a", 0.6915, 0.7953, 0.7196], ["Sr", "1a", 0.8275, 0.8898, 0.53], ["Sr", "1a", 0.8763, 0.0434, 0.1891], ["Ta", "1a", 0.0281, 0.2448, 0.6099], ["Ta", "1a", 0.3413, 0.3997, 0.8602], ["Ta", "1a", 0.6735, 0.6795, 0.1099], ["Ta", "1a", 0.8482, 0.9567, 0.3596], ["O", "1a", 0.004, 0.6796, 0.1099], ["O", "1a", 0.0535, 0.5185, 0.796], ["O", "1a", 0.0815, 0.0699, 0.2971], ["O", "1a", 0.0965, 0.6712, 0.9241], ["O", "1a", 0.1481, 0.7036, 0.4169], ["O", "1a", 0.1602, 0.061, 0.5296], ["O", "1a", 0.1858, 0.4721, 0.5815], ["O", "1a", 0.2167, 0.1076, 0.6906], ["O", "1a", 0.2324, 0.1551, 0.9129], ["O", "1a", 0.4445, 0.6447, 0.8031], ["O", "1a", 0.4839, 0.8052, 0.0295], ["O", "1a", 0.5164, 0.0378, 0.1381], ["O", "1a", 0.5402, 0.5542, 0.1903], ["O", "1a", 0.5434, 0.2004, 0.3057], ["O", "1a", 0.5893, 0.1205, 0.7991], ["O", "1a", 0.6265, 0.2902, 0.925], ["O", "1a", 0.6256, 0.8415, 0.4226], ["O", "1a", 0.6985, 0.5753, 0.6103], ["O", "1a", 0.7523, 0.239, 0.4221], ["O", "1a", 0.8009, 0.0872, 0.6374], ["O", "1a", 0.8986, 0.3212, 0.0817], ["O", "1a", 0.9287, 0.6892, 0.2947]], "relaxed_in": "r²SCAN", "before_relaxation": {"source": "a guess, made by putting other elements into another crystal's structure, and relaxing or resizing it with learned potentials", "space_group": "P1", "cell": {"a": 5.96, "b": 5.965, "c": 19.276, "alpha": 81.71, "beta": 82.48, "gamma": 60.04}, "sites": [["Sr", "1a", 0, 0, 0], ["Sr", "1a", 0.0268, 0.082, 0.8161], ["Sr", "1a", 0.1773, 0.264, 0.4035], ["Sr", "1a", 0.2249, 0.3616, 0.2195], ["Sr", "1a", 0.307, 0.3172, 0.0311], ["Sr", "1a", 0.3905, 0.4439, 0.6889], ["Sr", "1a", 0.4755, 0.5889, 0.5004], ["Sr", "1a", 0.5249, 0.6363, 0.3175], ["Sr", "1a", 0.6627, 0.7184, 0.9024], ["Sr", "1a", 0.6922, 0.7954, 0.7195], ["Sr", "1a", 0.8295, 0.8893, 0.5303], ["Sr", "1a", 0.8749, 0.0447, 0.1888], ["Ta", "1a", 0.0325, 0.2424, 0.61], ["Ta", "1a", 0.342, 0.4007, 0.86], ["Ta", "1a", 0.6705, 0.6807, 0.1099], ["Ta", "1a", 0.8484, 0.9587, 0.3596], ["O", "1a", 0.001, 0.6814, 0.1096], ["O", "1a", 0.0559, 0.519, 0.795], ["O", "1a", 0.0804, 0.0724, 0.2967], ["O", "1a", 0.0948, 0.6721, 0.9238], ["O", "1a", 0.1503, 0.7037, 0.4163], ["O", "1a", 0.1634, 0.0583, 0.5296], ["O", "1a", 0.1905, 0.4694, 0.5806], ["O", "1a", 0.2219, 0.1062, 0.6905], ["O", "1a", 0.2335, 0.1556, 0.9124], ["O", "1a", 0.4451, 0.6466, 0.8037], ["O", "1a", 0.4801, 0.8058, 0.0295], ["O", "1a", 0.514, 0.0389, 0.1382], ["O", "1a", 0.5368, 0.5549, 0.1901], ["O", "1a", 0.5419, 0.2033, 0.3062], ["O", "1a", 0.5922, 0.1219, 0.7991], ["O", "1a", 0.6258, 0.293, 0.9255], ["O", "1a", 0.6277, 0.8422, 0.4227], ["O", "1a", 0.7029, 0.5731, 0.6103], ["O", "1a", 0.7546, 0.2392, 0.4225], ["O", "1a", 0.8065, 0.0839, 0.6379], ["O", "1a", 0.8972, 0.3223, 0.0816], ["O", "1a", 0.9267, 0.6919, 0.2944]]}}, "notes_on_the_results": {"notes": ["Through its 6 to 7 O, each Sr shares faces with 1 to 2 Sr and 0 to 1 Ta, edges with 3 to 5 Sr and 0 to 3 Ta, and corners with 4 to 9 Sr and 0 to 6 Ta. Through their 5 O, Ta1 and Ta3 each share edges with 4 Sr, and corners with 8 Sr. Through their 6 O, Ta2 and Ta4 each share faces with 2 Sr, edges with 6 Sr, and corners with 6 Sr.", "Learned potentials relaxed some other structures of this formula and put them higher, and DFT didn't calculate them. The nearest is in space group P4/nmm, and is estimated to lie about 125 meV per atom higher.", "The relaxed crystal is itself among the listed phases, one built by analogy with a form of Sr₆Nb₂O₁₁.", "No moments survive from a start with parallel spins.", "The band gap is indirect, from the zone-boundary point k = (0, 0.5, 0.5) to Γ. The least direct gap lies at Γ. Here k is in the reciprocal axes of the conventional cell."]}, "run_times": {"relaxation_and_ground_state": ["The learned potential PET-MAD, first guess at the structure, which DFT may not use (38 atoms): 22 s on 4 vCPUs (AMD EPYC).", "r²SCAN single point, 3 runs (38 atoms): from 13 s (16 k-points) to 38 s (84 k-points) on 16 vCPUs (AMD EPYC), summing to 79 s.", "r²SCAN relaxation (38 atoms, 16 k-points, 6 steps): 18 s on 16 vCPUs (AMD EPYC).", "r²SCAN single point with band energies, 3 runs (38 atoms, 16 k-points): from 24 s (bands at 15 k-points) to 1.8 min (bands at 74 k-points) on 16 vCPUs (AMD EPYC), summing to 3.4 min.", "r²SCAN+SOC single point with band energies (38 atoms, 16 k-points, bands at 12 k-points): 1.9 min on 16 vCPUs (Intel Xeon).", "Together these used 1.9 vCPU-hours."]}}